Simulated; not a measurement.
{"material": "amorphous Mg₀.₅Si₀.₅O₁.₂₉N₀.₁₄ on 4H-SiC", "family": "amorphous insulators on GaN and silicon carbide", "design": {"channel": "4H-SiC", "host": "Si", "guest": "Mg", "share": 0.5, "nitrogen": 0.1}, "what": "one periodic stack of amorphous Mg₀.₅Si₀.₅O₁.₂₉N₀.₁₄ and 4H-SiC(0001), with two interfaces", "formula": "Mg24C120H24N8O72Si144", "method": "Quenched from the melt with the learned potential PET-MAD, and partly relaxed in r²SCAN with the channel's inner planes held. The barriers use this stack's line-up, HSE06 edges for the channel, and dielectric-dependent PBE0 edges for the vibrating glass. The channel is two mirrored halves, whose backs are capped with hydrogen and face each other across a gap.", "check_against_measurements": {"summary": "Barriers for holes were compared with 18 photoemission values from three groups, mostly of simple oxides on GaN. A change of insulator within one group's values was 0.63 eV off, against 1.03 eV for predicting no change, but among the metal oxides alone it was hardly better than predicting no change. Barriers for electrons failed the same check (1.6 eV off, no better than no change), and oxynitrides, the interface's own dipole and the other properties are unchecked.", "properties": {"barrier for holes": {"bar": "missed, with an error in a change of 0.63 eV, where 0.5 was allowed and predicting no change gives 1.03", "least_change_taken_as_resolved": "0.65 eV"}}, "failed": {"barrier for electrons": "an error in a change of 1.63 eV, against a bar of 0.50 and 1.60 for predicting no change"}}, "known_limit": "Against 12 measured cases on GaN and SiC, ten of this method's conduction edges were within about 0.8 eV, as often high as low. MgO's was about 3 eV too low, and that of an oxide of Al and Ti 1.5 eV too high. So a change in the barrier for electrons between insulators was no better than predicting none.", "caveats": ["By our own rule, a cell is partly crystallised if its cations' strongest Bragg peak is over half a perfect crystal's. Glassy ones have 0.15 to 0.4 of it, and some lie between.", "The hybrid's gaps of these glasses can miss those of real films by about 2 eV either way. Silica's is 9.9 eV against a measured 8.9 (Afanas'ev and Stesmans, 2000), and MgO's barriers on GaN are 2.3 eV for holes and 0.1 for electrons, against a measured 1.2 and 2.8 (Supardan and colleagues, 2019)."], "why_null": "On GaN, this method put the conduction edge about 3 eV too low for MgO, and 1.5 eV too high for an oxide of Al and Ti, so it gives no barrier for electrons for insulators like those.", "against_photoemission": "This very pair wasn't compared. In the check's SiO₂ on 4H-SiC, the insulator's conduction edge over the channel's valence edge is 0.13 eV above one group's measured value, and the barrier for holes is 0.88 eV above one group's measured value. Nitrogen moves the valence edge, and this design may miss by another amount.", "quench_ps": 14.1, "partly_crystallised": false, "strongest_bragg_peak_of_the_cations": 0.236, "barriers_ev": {"electrons": null, "holes": 1.601}, "r2scan_gap_at_one_k_point_ev": 2.03, "largest_force_left_ev_angstrom": 0.114, "structure_from_learned_potential": {"lattice_angstrom": [[9.228, 5.328, 0.0], [-9.228, 5.328, 0.0], [0.0, 0.0, 45.184]], "sites_fractional": [["Si", 0.9913, 0.5055, 0.6072], ["Si", 0.1673, 0.8392, 0.6052], ["Si", 0.996, 0.0, 0.6063], ["Si", 0.156, 0.3316, 0.6096], ["Si", 0.3363, 0.6735, 0.6087], ["Si", 0.3288, 0.1684, 0.6055], ["Si", 0.5039, 0.5054, 0.6064], ["Si", 0.6634, 0.8354, 0.6038], ["Si", 0.4952, 0.0049, 0.6052], ["Si", 0.6605, 0.3362, 0.6037], ["Si", 0.8255, 0.6696, 0.6065], ["Si", 0.8299, 0.1801, 0.6091], ["C", 0.1655, 0.6691, 0.5948], ["C", 0.3298, 0.0033, 0.5908], ["C", 0.162, 0.1696, 0.5936], ["C", 0.3297, 0.5009, 0.5961], ["C", 0.4967, 0.8376, 0.5924], ["C", 0.4938, 0.3352, 0.5921], ["C", 0.6652, 0.6704, 0.5905], ["C", 0.8317, 0.0086, 0.5943], ["C", 0.6635, 0.169, 0.5923], ["C", 0.8287, 0.5054, 0.5917], ["C", 0.9968, 0.833, 0.5929], ["C", 0.9975, 0.3404, 0.5936], ["Si", 0.1665, 0.6665, 0.5513], ["Si", 0.3327, 0.0005, 0.5498], ["Si", 0.1658, 0.1676, 0.5511], ["Si", 0.3321, 0.4999, 0.552], ["Si", 0.499, 0.8337, 0.5505], ["Si", 0.4987, 0.3336, 0.5504], ["Si", 0.6668, 0.6668, 0.5498], ["Si", 0.8334, 0.0026, 0.5513], ["Si", 0.6667, 0.1666, 0.5506], ["Si", 0.8329, 0.5014, 0.5503], ["Si", 0.9992, 0.8329, 0.5507], ["Si", 0.9997, 0.3345, 0.5514], ["C", 0.1667, 0.5, 0.537], ["C", 0.3333, 0.8333, 0.537], ["C", 0.1667, 1.0, 0.537], ["C", 0.3333, 0.3333, 0.537], ["C", 0.5, 0.6667, 0.537], ["C", 0.5, 0.1667, 0.537], ["C", 0.6667, 0.5, 0.537], ["C", 0.8333, 0.8333, 0.537], ["C", 0.6667, 1.0, 0.537], ["C", 0.8333, 0.3333, 0.537], ["C", 0.0, 0.6667, 0.537], ["C", 0.0, 0.1667, 0.537], ["Si", 0.1667, 0.5, 0.4951], ["Si", 0.3333, 0.8333, 0.4951], ["Si", 0.1667, 1.0, 0.4951], ["Si", 0.3333, 0.3333, 0.4951], ["Si", 0.5, 0.6667, 0.4951], ["Si", 0.5, 0.1667, 0.4951], ["Si", 0.6667, 0.5, 0.4951], ["Si", 0.8333, 0.8333, 0.4951], ["Si", 0.6667, 1.0, 0.4951], ["Si", 0.8333, 0.3333, 0.4951], ["Si", 0.0, 0.6667, 0.4951], ["Si", 0.0, 0.1667, 0.4951], ["C", 0.1667, 0.6667, 0.4811], ["C", 0.3333, 0.0, 0.4811], ["C", 0.1667, 0.1667, 0.4811], ["C", 0.3333, 0.5, 0.4811], ["C", 0.5, 0.8333, 0.4811], ["C", 0.5, 0.3333, 0.4811], ["C", 0.6667, 0.6667, 0.4811], ["C", 0.8333, 0.0, 0.4811], ["C", 0.6667, 0.1667, 0.4811], ["C", 0.8333, 0.5, 0.4811], ["C", 0.0, 0.8333, 0.4811], ["C", 0.0, 0.3333, 0.4811], ["Si", 0.1667, 0.6667, 0.4393], ["Si", 0.3333, 0.0, 0.4393], ["Si", 0.1667, 0.1667, 0.4393], ["Si", 0.3333, 0.5, 0.4393], ["Si", 0.5, 0.8333, 0.4393], ["Si", 0.5, 0.3333, 0.4393], ["Si", 0.6667, 0.6667, 0.4393], ["Si", 0.8333, 0.0, 0.4393], ["Si", 0.6667, 0.1667, 0.4393], ["Si", 0.8333, 0.5, 0.4393], ["Si", 0.0, 0.8333, 0.4393], ["Si", 0.0, 0.3333, 0.4393], ["C", 1.0, 0.5, 0.4255], ["C", 0.1667, 0.8333, 0.4255], ["C", 0.0, 0.0, 0.4255], ["C", 0.1667, 0.3333, 0.4255], ["C", 0.3333, 0.6667, 0.4255], ["C", 0.3333, 0.1667, 0.4255], ["C", 0.5, 0.5, 0.4255], ["C", 0.6667, 0.8333, 0.4255], ["C", 0.5, 1.0, 0.4255], ["C", 0.6667, 0.3333, 0.4255], ["C", 0.8333, 0.6667, 0.4255], ["C", 0.8333, 0.1667, 0.4255], ["Si", 1.0, 0.5, 0.3836], ["Si", 0.1667, 0.8333, 0.3836], ["Si", 0.0, 0.0, 0.3836], ["Si", 0.1667, 0.3333, 0.3836], ["Si", 0.3333, 0.6667, 0.3836], ["Si", 0.3333, 0.1667, 0.3836], ["Si", 0.5, 0.5, 0.3836], ["Si", 0.6667, 0.8333, 0.3836], ["Si", 0.5, 1.0, 0.3836], ["Si", 0.6667, 0.3333, 0.3836], ["Si", 0.8333, 0.6667, 0.3836], ["Si", 0.8333, 0.1667, 0.3836], ["C", 0.1667, 0.6667, 0.3696], ["C", 0.3333, 0.0, 0.3696], ["C", 0.1667, 0.1667, 0.3696], ["C", 0.3333, 0.5, 0.3696], ["C", 0.5, 0.8333, 0.3696], ["C", 0.5, 0.3333, 0.3696], ["C", 0.6667, 0.6667, 0.3696], ["C", 0.8333, 0.0, 0.3696], ["C", 0.6667, 0.1667, 0.3696], ["C", 0.8333, 0.5, 0.3696], ["C", 0.0, 0.8333, 0.3696], ["C", 0.0, 0.3333, 0.3696], ["H", 0.1667, 0.6667, 0.346], ["H", 0.3333, 0.0, 0.346], ["H", 0.1667, 0.1667, 0.346], ["H", 0.3333, 0.5, 0.346], ["H", 0.5, 0.8333, 0.346], ["H", 0.5, 0.3333, 0.346], ["H", 0.6667, 0.6667, 0.346], ["H", 0.8333, 0.0, 0.346], ["H", 0.6667, 0.1667, 0.346], ["H", 0.8333, 0.5, 0.346], ["H", 0.0, 0.8333, 0.346], ["H", 0.0, 0.3333, 0.346], ["Si", 0.0121, 0.5068, 0.9989], ["Si", 0.1685, 0.836, 0.9999], ["Si", 0.0023, 0.0021, 0.9998], ["Si", 0.1812, 0.3383, 0.9994], ["Si", 0.3414, 0.6757, 0.9988], ["Si", 0.34, 0.1718, 0.0026], ["Si", 0.5091, 0.5075, 0.0021], ["Si", 0.6667, 0.8391, 0.9984], ["Si", 0.5044, 0.0042, 0.9985], ["Si", 0.6703, 0.3349, 0.0008], ["Si", 0.8407, 0.6707, 1.0], ["Si", 0.8377, 0.1776, 0.9978], ["C", 0.1732, 0.6717, 0.0137], ["C", 0.337, 0.0035, 0.0135], ["C", 0.1705, 0.1695, 0.0139], ["C", 0.3395, 0.5062, 0.0138], ["C", 0.5036, 0.8382, 0.0139], ["C", 0.5062, 0.3381, 0.015], ["C", 0.6739, 0.6744, 0.0135], ["C", 0.8361, 0.0075, 0.0117], ["C", 0.6718, 0.1704, 0.0137], ["C", 0.8401, 0.502, 0.0129], ["C", 0.0033, 0.8375, 0.0147], ["C", 0.0098, 0.3373, 0.0116], ["Si", 0.1678, 0.6676, 0.0555], ["Si", 0.3338, 0.0001, 0.0556], ["Si", 0.1667, 0.167, 0.056], ["Si", 0.3338, 0.5013, 0.0558], ["Si", 0.5004, 0.834, 0.0554], ["Si", 0.5013, 0.3339, 0.0565], ["Si", 0.6681, 0.6686, 0.0556], ["Si", 0.8332, 0.0015, 0.0549], ["Si", 0.6678, 0.1667, 0.0556], ["Si", 0.8349, 0.5005, 0.0554], ["Si", 0.0004, 0.834, 0.0559], ["Si", 0.0017, 0.3337, 0.055], ["C", 0.1667, 0.5, 0.0695], ["C", 0.3333, 0.8333, 0.0695], ["C", 0.1667, 1.0, 0.0695], ["C", 0.3333, 0.3333, 0.0695], ["C", 0.5, 0.6667, 0.0695], ["C", 0.5, 0.1667, 0.0695], ["C", 0.6667, 0.5, 0.0695], ["C", 0.8333, 0.8333, 0.0695], ["C", 0.6667, 1.0, 0.0695], ["C", 0.8333, 0.3333, 0.0695], ["C", 0.0, 0.6667, 0.0695], ["C", 0.0, 0.1667, 0.0695], ["Si", 0.1667, 0.5, 0.1114], ["Si", 0.3333, 0.8333, 0.1114], ["Si", 0.1667, 1.0, 0.1114], ["Si", 0.3333, 0.3333, 0.1114], ["Si", 0.5, 0.6667, 0.1114], ["Si", 0.5, 0.1667, 0.1114], ["Si", 0.6667, 0.5, 0.1114], ["Si", 0.8333, 0.8333, 0.1114], ["Si", 0.6667, 1.0, 0.1114], ["Si", 0.8333, 0.3333, 0.1114], ["Si", 0.0, 0.6667, 0.1114], ["Si", 0.0, 0.1667, 0.1114], ["C", 0.1667, 0.6667, 0.1254], ["C", 0.3333, 0.0, 0.1254], ["C", 0.1667, 0.1667, 0.1254], ["C", 0.3333, 0.5, 0.1254], ["C", 0.5, 0.8333, 0.1254], ["C", 0.5, 0.3333, 0.1254], ["C", 0.6667, 0.6667, 0.1254], ["C", 0.8333, 0.0, 0.1254], ["C", 0.6667, 0.1667, 0.1254], ["C", 0.8333, 0.5, 0.1254], ["C", 0.0, 0.8333, 0.1254], ["C", 0.0, 0.3333, 0.1254], ["Si", 0.1667, 0.6667, 0.1672], ["Si", 0.3333, 0.0, 0.1672], ["Si", 0.1667, 0.1667, 0.1672], ["Si", 0.3333, 0.5, 0.1672], ["Si", 0.5, 0.8333, 0.1672], ["Si", 0.5, 0.3333, 0.1672], ["Si", 0.6667, 0.6667, 0.1672], ["Si", 0.8333, 0.0, 0.1672], ["Si", 0.6667, 0.1667, 0.1672], ["Si", 0.8333, 0.5, 0.1672], ["Si", 0.0, 0.8333, 0.1672], ["Si", 0.0, 0.3333, 0.1672], ["C", 1.0, 0.5, 0.181], ["C", 0.1667, 0.8333, 0.181], ["C", 0.0, 0.0, 0.181], ["C", 0.1667, 0.3333, 0.181], ["C", 0.3333, 0.6667, 0.181], ["C", 0.3333, 0.1667, 0.181], ["C", 0.5, 0.5, 0.181], ["C", 0.6667, 0.8333, 0.181], ["C", 0.5, 1.0, 0.181], ["C", 0.6667, 0.3333, 0.181], ["C", 0.8333, 0.6667, 0.181], ["C", 0.8333, 0.1667, 0.181], ["Si", 1.0, 0.5, 0.2229], ["Si", 0.1667, 0.8333, 0.2229], ["Si", 0.0, 0.0, 0.2229], ["Si", 0.1667, 0.3333, 0.2229], ["Si", 0.3333, 0.6667, 0.2229], ["Si", 0.3333, 0.1667, 0.2229], ["Si", 0.5, 0.5, 0.2229], ["Si", 0.6667, 0.8333, 0.2229], ["Si", 0.5, 1.0, 0.2229], ["Si", 0.6667, 0.3333, 0.2229], ["Si", 0.8333, 0.6667, 0.2229], ["Si", 0.8333, 0.1667, 0.2229], ["C", 0.1667, 0.6667, 0.2369], ["C", 0.3333, 0.0, 0.2369], ["C", 0.1667, 0.1667, 0.2369], ["C", 0.3333, 0.5, 0.2369], ["C", 0.5, 0.8333, 0.2369], ["C", 0.5, 0.3333, 0.2369], ["C", 0.6667, 0.6667, 0.2369], ["C", 0.8333, 0.0, 0.2369], ["C", 0.6667, 0.1667, 0.2369], ["C", 0.8333, 0.5, 0.2369], ["C", 0.0, 0.8333, 0.2369], ["C", 0.0, 0.3333, 0.2369], ["H", 0.1667, 0.6667, 0.2605], ["H", 0.3333, 0.0, 0.2605], ["H", 0.1667, 0.1667, 0.2605], ["H", 0.3333, 0.5, 0.2605], ["H", 0.5, 0.8333, 0.2605], ["H", 0.5, 0.3333, 0.2605], ["H", 0.6667, 0.6667, 0.2605], ["H", 0.8333, 0.0, 0.2605], ["H", 0.6667, 0.1667, 0.2605], ["H", 0.8333, 0.5, 0.2605], ["H", 0.0, 0.8333, 0.2605], ["H", 0.0, 0.3333, 0.2605], ["O", 0.2214, 0.8863, 0.8584], ["O", 0.3429, 0.7143, 0.7044], ["O", 0.7743, 0.8227, 0.6856], ["O", 0.355, 0.6956, 0.6451], ["Mg", 0.4873, 0.9503, 0.7236], ["O", 0.8395, 0.2132, 0.9596], ["N", 0.9577, 0.7378, 0.8278], ["O", 0.2157, 0.9788, 0.7457], ["Mg", 0.2707, 0.093, 0.7854], ["O", 0.4699, 0.0066, 0.6412], ["N", 0.4386, 0.3484, 0.9151], ["O", 0.1324, 0.0176, 0.8187], ["O", 0.6623, 0.8411, 0.9623], ["Si", 0.5229, 0.788, 0.8579], ["Mg", 0.9224, 0.9482, 0.8233], ["Si", 0.3428, 0.5652, 0.827], ["Si", 0.7355, 0.1035, 0.8263], ["Si", 0.7415, 0.9726, 0.6996], ["Mg", 0.1396, 0.5538, 0.7172], ["Mg", 0.8767, 0.1363, 0.9199], ["Si", 0.983, 0.2499, 0.6697], ["O", 0.5823, 0.7956, 0.8917], ["Mg", 0.0513, 0.7893, 0.7343], ["O", 0.3408, 0.0105, 0.6912], ["Si", 0.3312, 0.0097, 0.6559], ["O", 0.4124, 0.8389, 0.7616], ["O", 0.7591, 0.3824, 0.6908], ["O", 0.788, 0.84, 0.8559], ["Si", 0.3438, 0.215, 0.8908], ["N", 0.7248, 0.4947, 0.8535], ["Si", 0.2734, 0.3175, 0.7413], ["Si", 0.7306, 0.7138, 0.7669], ["O", 0.2197, 0.4946, 0.9005], ["Mg", 0.0127, 0.7116, 0.6685], ["O", 0.2225, 0.3497, 0.9609], ["Si", 0.4455, 0.7426, 0.6763], ["O", 0.2194, 0.2457, 0.8771], ["O", 0.8543, 0.9575, 0.9109], ["O", 0.5083, 0.0065, 0.9634], ["Mg", 0.9905, 0.6476, 0.9402], ["O", 0.1905, 0.4259, 0.8436], ["O", 0.0023, 0.3542, 0.697], ["Mg", 0.561, 0.085, 0.879], ["O", 0.2942, 0.2192, 0.7155], ["O", 0.3389, 0.1903, 0.9654], ["Mg", 0.6192, 0.2244, 0.7698], ["O", 0.9842, 0.2673, 0.8874], ["N", 0.1033, 0.6346, 0.762], ["O", 0.5258, 0.6629, 0.8363], ["O", 0.5433, 0.5263, 0.6414], ["O", 0.2937, 0.634, 0.8008], ["O", 0.0426, 0.8893, 0.6918], ["O", 0.243, 0.044, 0.9062], ["Si", 0.3326, 0.0921, 0.7225], ["Si", 0.3819, 0.3493, 0.9491], ["O", 0.8506, 0.6752, 0.9641], ["Mg", 0.6681, 0.4887, 0.8985], ["O", 0.7513, 0.6906, 0.9084], ["O", 0.3659, 0.4418, 0.8075], ["O", 0.4097, 0.9197, 0.9007], ["Mg", 0.1787, 0.009, 0.9475], ["Mg", 0.1972, 0.5111, 0.9426], ["O", 0.7056, 0.172, 0.9121], ["N", 0.9179, 0.0824, 0.686], ["O", 0.6454, 0.5701, 0.7902], ["O", 0.8184, 0.3869, 0.7533], ["Mg", 0.0951, 0.2779, 0.8023], ["Si", 0.7537, 0.8214, 0.8904], ["O", 0.1307, 0.7468, 0.9076], ["O", 0.348, 0.6789, 0.9624], ["Mg", 0.5852, 0.3019, 0.8359], ["O", 0.6523, 0.8092, 0.6392], ["Mg", 0.1759, 0.6329, 0.8783], ["O", 0.9947, 0.9818, 0.6417], ["Mg", 0.8253, 0.5169, 0.7225], ["Mg", 0.4949, 0.854, 0.9385], ["O", 0.9583, 0.5119, 0.6437], ["Mg", 0.4417, 0.6025, 0.7278], ["Si", 0.7524, 0.2884, 0.9398], ["O", 0.5212, 0.6432, 0.6841], ["O", 0.3237, 0.146, 0.6418], ["Si", 0.8016, 0.3618, 0.6589], ["O", 0.1862, 0.8568, 0.6426], ["O", 0.5786, 0.9114, 0.6832], ["O", 0.8967, 0.1229, 0.8242], ["O", 0.1575, 0.8344, 0.964], ["O", 0.4912, 0.1366, 0.7352], ["N", 0.7189, 0.0357, 0.7313], ["O", 0.4535, 0.1941, 0.8694], ["Mg", 0.6409, 0.9165, 0.7698], ["O", 0.9943, 0.5295, 0.8604], ["O", 0.4453, 0.4283, 0.7523], ["Si", 0.9501, 0.948, 0.6763], ["O", 0.6683, 0.0927, 0.7938], ["O", 0.5052, 0.4915, 0.9659], ["O", 0.6027, 0.9533, 0.8453], ["O", 0.0313, 0.5119, 0.9627], ["O", 0.2421, 0.8612, 0.802], ["O", 0.0039, 0.999, 0.9634], ["Si", 0.6581, 0.6822, 0.6591], ["Si", 0.2625, 0.7441, 0.7805], ["N", 0.4857, 0.2672, 0.7957], ["O", 0.3476, 0.699, 0.8546], ["Si", 0.131, 0.8668, 0.8273], ["O", 0.814, 0.6809, 0.6444], ["O", 0.2419, 0.4385, 0.7281], ["O", 0.6647, 0.3402, 0.6391], ["O", 0.7885, 0.85, 0.7899], ["O", 0.8262, 0.4372, 0.9191], ["O", 0.8916, 0.4718, 0.8076], ["Si", 0.965, 0.4729, 0.776], ["Mg", 0.8876, 0.2479, 0.7354], ["O", 0.1229, 0.3062, 0.646], ["Si", 0.1537, 0.3553, 0.878], ["Si", 0.4841, 0.419, 0.7877], ["Mg", 0.8214, 0.8232, 0.9452], ["O", 0.8387, 0.6886, 0.746], ["O", 0.6108, 0.733, 0.7488], ["Si", 0.2518, 0.8998, 0.8938], ["Si", 0.8947, 0.5634, 0.8381], ["Mg", 0.7166, 0.6611, 0.8313], ["O", 0.716, 0.2158, 0.8484], ["Mg", 0.8546, 0.3514, 0.8794], ["N", 0.8383, 0.2262, 0.6469], ["O", 0.1846, 0.2176, 0.7691], ["O", 0.0183, 0.6363, 0.7055], ["O", 0.0084, 0.3459, 0.7737], ["O", 0.6615, 0.3204, 0.9642]]}, "structure_after_r2scan": {"lattice_angstrom": [[9.228, 5.328, 0.0], [-9.228, 5.328, 0.0], [0.0, 0.0, 45.184]], "sites_fractional": [["Si", 0.9905, 0.5002, 0.6072], ["Si", 0.1663, 0.8344, 0.6052], ["Si", 0.9957, 0.9951, 0.6066], ["Si", 0.1548, 0.3262, 0.6098], ["Si", 0.3354, 0.6684, 0.6091], ["Si", 0.3285, 0.1636, 0.606], ["Si", 0.5027, 0.5004, 0.6062], ["Si", 0.6625, 0.8303, 0.6043], ["Si", 0.4949, 0.0004, 0.6053], ["Si", 0.66, 0.3319, 0.6038], ["Si", 0.825, 0.6648, 0.6064], ["Si", 0.8289, 0.174, 0.609], ["C", 0.1648, 0.6648, 0.5948], ["C", 0.3293, 0.9993, 0.5909], ["C", 0.1618, 0.1653, 0.5938], ["C", 0.3286, 0.4966, 0.5961], ["C", 0.4964, 0.8334, 0.5927], ["C", 0.4931, 0.3307, 0.5921], ["C", 0.6645, 0.6665, 0.5904], ["C", 0.831, 0.0034, 0.5944], ["C", 0.6627, 0.1649, 0.5922], ["C", 0.8283, 0.5012, 0.5917], ["C", 0.9963, 0.8292, 0.5928], ["C", 0.9968, 0.336, 0.5936], ["Si", 0.1664, 0.6656, 0.5515], ["Si", 0.3326, 1.0, 0.55], ["Si", 0.1659, 0.1668, 0.5514], ["Si", 0.3318, 0.499, 0.5521], ["Si", 0.4989, 0.833, 0.5508], ["Si", 0.4983, 0.3327, 0.5505], ["Si", 0.6667, 0.6662, 0.5499], ["Si", 0.8332, 0.0016, 0.5515], ["Si", 0.6665, 0.1658, 0.5507], ["Si", 0.8328, 0.5008, 0.5504], ["Si", 0.999, 0.832, 0.5508], ["Si", 0.9996, 0.3338, 0.5515], ["C", 0.1667, 0.5, 0.537], ["C", 0.3333, 0.8333, 0.537], ["C", 0.1667, 1.0, 0.537], ["C", 0.3333, 0.3333, 0.537], ["C", 0.5, 0.6667, 0.537], ["C", 0.5, 0.1667, 0.537], ["C", 0.6667, 0.5, 0.537], ["C", 0.8333, 0.8333, 0.537], ["C", 0.6667, 1.0, 0.537], ["C", 0.8333, 0.3333, 0.537], ["C", 0.0, 0.6667, 0.537], ["C", 0.0, 0.1667, 0.537], ["Si", 0.1667, 0.5, 0.4951], ["Si", 0.3333, 0.8333, 0.4951], ["Si", 0.1667, 1.0, 0.4951], ["Si", 0.3333, 0.3333, 0.4951], ["Si", 0.5, 0.6667, 0.4951], ["Si", 0.5, 0.1667, 0.4951], ["Si", 0.6667, 0.5, 0.4951], ["Si", 0.8333, 0.8333, 0.4951], ["Si", 0.6667, 1.0, 0.4951], ["Si", 0.8333, 0.3333, 0.4951], ["Si", 0.0, 0.6667, 0.4951], ["Si", 0.0, 0.1667, 0.4951], ["C", 0.1667, 0.6667, 0.4811], ["C", 0.3333, 0.0, 0.4811], ["C", 0.1667, 0.1667, 0.4811], ["C", 0.3333, 0.5, 0.4811], ["C", 0.5, 0.8333, 0.4811], ["C", 0.5, 0.3333, 0.4811], ["C", 0.6667, 0.6667, 0.4811], ["C", 0.8333, 0.0, 0.4811], ["C", 0.6667, 0.1667, 0.4811], ["C", 0.8333, 0.5, 0.4811], ["C", 0.0, 0.8333, 0.4811], ["C", 0.0, 0.3333, 0.4811], ["Si", 0.1667, 0.6667, 0.4393], ["Si", 0.3333, 0.0, 0.4393], ["Si", 0.1667, 0.1667, 0.4393], ["Si", 0.3333, 0.5, 0.4393], ["Si", 0.5, 0.8333, 0.4393], ["Si", 0.5, 0.3333, 0.4393], ["Si", 0.6667, 0.6667, 0.4393], ["Si", 0.8333, 0.0, 0.4393], ["Si", 0.6667, 0.1667, 0.4393], ["Si", 0.8333, 0.5, 0.4393], ["Si", 0.0, 0.8333, 0.4393], ["Si", 0.0, 0.3333, 0.4393], ["C", 1.0, 0.5, 0.4255], ["C", 0.1667, 0.8333, 0.4255], ["C", 0.0, 0.0, 0.4255], ["C", 0.1667, 0.3333, 0.4255], ["C", 0.3333, 0.6667, 0.4255], ["C", 0.3333, 0.1667, 0.4255], ["C", 0.5, 0.5, 0.4255], ["C", 0.6667, 0.8333, 0.4255], ["C", 0.5, 1.0, 0.4255], ["C", 0.6667, 0.3333, 0.4255], ["C", 0.8333, 0.6667, 0.4255], ["C", 0.8333, 0.1667, 0.4255], ["Si", 1.0, 0.5, 0.3836], ["Si", 0.1667, 0.8333, 0.3836], ["Si", 0.0, 0.0, 0.3836], ["Si", 0.1667, 0.3333, 0.3836], ["Si", 0.3333, 0.6667, 0.3836], ["Si", 0.3333, 0.1667, 0.3836], ["Si", 0.5, 0.5, 0.3836], ["Si", 0.6667, 0.8333, 0.3836], ["Si", 0.5, 1.0, 0.3836], ["Si", 0.6667, 0.3333, 0.3836], ["Si", 0.8333, 0.6667, 0.3836], ["Si", 0.8333, 0.1667, 0.3836], ["C", 0.1667, 0.6667, 0.3696], ["C", 0.3333, 0.0, 0.3696], ["C", 0.1667, 0.1667, 0.3696], ["C", 0.3333, 0.5, 0.3696], ["C", 0.5, 0.8333, 0.3696], ["C", 0.5, 0.3333, 0.3696], ["C", 0.6667, 0.6667, 0.3696], ["C", 0.8333, 0.0, 0.3696], ["C", 0.6667, 0.1667, 0.3696], ["C", 0.8333, 0.5, 0.3696], ["C", 0.0, 0.8333, 0.3696], ["C", 0.0, 0.3333, 0.3696], ["H", 0.1667, 0.6667, 0.346], ["H", 0.3333, 0.0, 0.346], ["H", 0.1667, 0.1667, 0.346], ["H", 0.3333, 0.5, 0.346], ["H", 0.5, 0.8333, 0.346], ["H", 0.5, 0.3333, 0.346], ["H", 0.6667, 0.6667, 0.346], ["H", 0.8333, 0.0, 0.346], ["H", 0.6667, 0.1667, 0.346], ["H", 0.8333, 0.5, 0.346], ["H", 0.0, 0.8333, 0.346], ["H", 0.0, 0.3333, 0.346], ["Si", 0.0096, 0.5018, 0.9992], ["Si", 0.1662, 0.8311, 0.9998], ["Si", 0.9995, 0.9981, 0.9998], ["Si", 0.1791, 0.3339, 0.9993], ["Si", 0.3387, 0.6703, 0.9991], ["Si", 0.3376, 0.1674, 0.0027], ["Si", 0.5064, 0.5023, 0.0015], ["Si", 0.6651, 0.8346, 0.9988], ["Si", 0.5029, 0.0005, 0.9989], ["Si", 0.6686, 0.3301, 0.0007], ["Si", 0.8388, 0.6655, 0.0004], ["Si", 0.8359, 0.1723, 0.9986], ["C", 0.1711, 0.6678, 0.0139], ["C", 0.3353, 0.9997, 0.0136], ["C", 0.1683, 0.1656, 0.0139], ["C", 0.3381, 0.5021, 0.0138], ["C", 0.5018, 0.8342, 0.014], ["C", 0.5046, 0.3342, 0.0148], ["C", 0.6715, 0.6694, 0.0134], ["C", 0.8343, 0.0033, 0.0122], ["C", 0.6702, 0.1666, 0.0141], ["C", 0.8379, 0.4974, 0.0132], ["C", 0.0015, 0.834, 0.0147], ["C", 0.0081, 0.3332, 0.012], ["Si", 0.1675, 0.6671, 0.0554], ["Si", 0.3334, 0.9994, 0.0555], ["Si", 0.1662, 0.1663, 0.0558], ["Si", 0.3337, 0.5006, 0.0556], ["Si", 0.5001, 0.8333, 0.0554], ["Si", 0.5011, 0.3333, 0.0563], ["Si", 0.6674, 0.6675, 0.0554], ["Si", 0.8329, 0.0007, 0.055], ["Si", 0.6674, 0.1661, 0.0556], ["Si", 0.8344, 0.4995, 0.0554], ["Si", 0.0002, 0.8335, 0.0558], ["Si", 0.0017, 0.3331, 0.055], ["C", 0.1667, 0.5, 0.0695], ["C", 0.3333, 0.8333, 0.0695], ["C", 0.1667, 1.0, 0.0695], ["C", 0.3333, 0.3333, 0.0695], ["C", 0.5, 0.6667, 0.0695], ["C", 0.5, 0.1667, 0.0695], ["C", 0.6667, 0.5, 0.0695], ["C", 0.8333, 0.8333, 0.0695], ["C", 0.6667, 1.0, 0.0695], ["C", 0.8333, 0.3333, 0.0695], ["C", 0.0, 0.6667, 0.0695], ["C", 0.0, 0.1667, 0.0695], ["Si", 0.1667, 0.5, 0.1114], ["Si", 0.3333, 0.8333, 0.1114], ["Si", 0.1667, 1.0, 0.1114], ["Si", 0.3333, 0.3333, 0.1114], ["Si", 0.5, 0.6667, 0.1114], ["Si", 0.5, 0.1667, 0.1114], ["Si", 0.6667, 0.5, 0.1114], ["Si", 0.8333, 0.8333, 0.1114], ["Si", 0.6667, 1.0, 0.1114], ["Si", 0.8333, 0.3333, 0.1114], ["Si", 0.0, 0.6667, 0.1114], ["Si", 0.0, 0.1667, 0.1114], ["C", 0.1667, 0.6667, 0.1254], ["C", 0.3333, 0.0, 0.1254], ["C", 0.1667, 0.1667, 0.1254], ["C", 0.3333, 0.5, 0.1254], ["C", 0.5, 0.8333, 0.1254], ["C", 0.5, 0.3333, 0.1254], ["C", 0.6667, 0.6667, 0.1254], ["C", 0.8333, 0.0, 0.1254], ["C", 0.6667, 0.1667, 0.1254], ["C", 0.8333, 0.5, 0.1254], ["C", 0.0, 0.8333, 0.1254], ["C", 0.0, 0.3333, 0.1254], ["Si", 0.1667, 0.6667, 0.1672], ["Si", 0.3333, 0.0, 0.1672], ["Si", 0.1667, 0.1667, 0.1672], ["Si", 0.3333, 0.5, 0.1672], ["Si", 0.5, 0.8333, 0.1672], ["Si", 0.5, 0.3333, 0.1672], ["Si", 0.6667, 0.6667, 0.1672], ["Si", 0.8333, 0.0, 0.1672], ["Si", 0.6667, 0.1667, 0.1672], ["Si", 0.8333, 0.5, 0.1672], ["Si", 0.0, 0.8333, 0.1672], ["Si", 0.0, 0.3333, 0.1672], ["C", 1.0, 0.5, 0.181], ["C", 0.1667, 0.8333, 0.181], ["C", 0.0, 0.0, 0.181], ["C", 0.1667, 0.3333, 0.181], ["C", 0.3333, 0.6667, 0.181], ["C", 0.3333, 0.1667, 0.181], ["C", 0.5, 0.5, 0.181], ["C", 0.6667, 0.8333, 0.181], ["C", 0.5, 1.0, 0.181], ["C", 0.6667, 0.3333, 0.181], ["C", 0.8333, 0.6667, 0.181], ["C", 0.8333, 0.1667, 0.181], ["Si", 1.0, 0.5, 0.2229], ["Si", 0.1667, 0.8333, 0.2229], ["Si", 0.0, 0.0, 0.2229], ["Si", 0.1667, 0.3333, 0.2229], ["Si", 0.3333, 0.6667, 0.2229], ["Si", 0.3333, 0.1667, 0.2229], ["Si", 0.5, 0.5, 0.2229], ["Si", 0.6667, 0.8333, 0.2229], ["Si", 0.5, 1.0, 0.2229], ["Si", 0.6667, 0.3333, 0.2229], ["Si", 0.8333, 0.6667, 0.2229], ["Si", 0.8333, 0.1667, 0.2229], ["C", 0.1667, 0.6667, 0.2369], ["C", 0.3333, 0.0, 0.2369], ["C", 0.1667, 0.1667, 0.2369], ["C", 0.3333, 0.5, 0.2369], ["C", 0.5, 0.8333, 0.2369], ["C", 0.5, 0.3333, 0.2369], ["C", 0.6667, 0.6667, 0.2369], ["C", 0.8333, 0.0, 0.2369], ["C", 0.6667, 0.1667, 0.2369], ["C", 0.8333, 0.5, 0.2369], ["C", 0.0, 0.8333, 0.2369], ["C", 0.0, 0.3333, 0.2369], ["H", 0.1667, 0.6667, 0.2605], ["H", 0.3333, 0.0, 0.2605], ["H", 0.1667, 0.1667, 0.2605], ["H", 0.3333, 0.5, 0.2605], ["H", 0.5, 0.8333, 0.2605], ["H", 0.5, 0.3333, 0.2605], ["H", 0.6667, 0.6667, 0.2605], ["H", 0.8333, 0.0, 0.2605], ["H", 0.6667, 0.1667, 0.2605], ["H", 0.8333, 0.5, 0.2605], ["H", 0.0, 0.8333, 0.2605], ["H", 0.0, 0.3333, 0.2605], ["O", 0.2194, 0.8528, 0.8598], ["O", 0.3404, 0.6925, 0.7053], ["O", 0.7731, 0.8087, 0.6856], ["O", 0.3518, 0.6842, 0.6457], ["Mg", 0.4836, 0.9191, 0.7255], ["O", 0.8367, 0.2008, 0.9606], ["N", 0.9578, 0.7051, 0.8283], ["O", 0.2174, 0.9518, 0.7467], ["Mg", 0.272, 0.0679, 0.7861], ["O", 0.4699, 0.999, 0.6413], ["N", 0.4351, 0.3283, 0.9152], ["O", 0.1361, 0.983, 0.819], ["O", 0.6605, 0.8344, 0.9627], ["Si", 0.5225, 0.7541, 0.8573], ["Mg", 0.9258, 0.9164, 0.8235], ["Si", 0.3428, 0.5284, 0.8274], ["Si", 0.7346, 0.0707, 0.8268], ["Si", 0.7383, 0.9536, 0.6997], ["Mg", 0.1382, 0.5303, 0.7177], ["Mg", 0.8734, 0.1134, 0.9218], ["Si", 0.9793, 0.2359, 0.6696], ["O", 0.5797, 0.7592, 0.891], ["Mg", 0.0527, 0.7637, 0.7361], ["O", 0.334, 0.9893, 0.691], ["Si", 0.3305, 0.0003, 0.6559], ["O", 0.4102, 0.8008, 0.7626], ["O", 0.7568, 0.3696, 0.6905], ["O", 0.7907, 0.8092, 0.8559], ["Si", 0.3417, 0.1898, 0.8916], ["N", 0.7252, 0.4622, 0.8543], ["Si", 0.2714, 0.2918, 0.7425], ["Si", 0.7301, 0.6831, 0.7676], ["O", 0.2165, 0.4693, 0.9007], ["Mg", 0.016, 0.6997, 0.6694], ["O", 0.2197, 0.343, 0.9609], ["Si", 0.4421, 0.7251, 0.6768], ["O", 0.211, 0.2138, 0.8791], ["O", 0.8461, 0.9344, 0.9104], ["O", 0.5079, 0.0016, 0.9638], ["Mg", 0.9786, 0.6291, 0.9395], ["O", 0.1888, 0.3919, 0.8443], ["O", 0.9997, 0.3372, 0.6975], ["Mg", 0.5589, 0.0573, 0.8796], ["O", 0.2934, 0.1935, 0.717], ["O", 0.3339, 0.1819, 0.9655], ["Mg", 0.6211, 0.1931, 0.7697], ["O", 0.9799, 0.2409, 0.8887], ["N", 0.1007, 0.6013, 0.7627], ["O", 0.5269, 0.629, 0.8363], ["O", 0.5438, 0.5179, 0.641], ["O", 0.2904, 0.5877, 0.7999], ["O", 0.0403, 0.8753, 0.692], ["O", 0.2421, 0.0175, 0.907], ["Si", 0.3315, 0.0662, 0.7231], ["Si", 0.3776, 0.3397, 0.9486], ["O", 0.8475, 0.6656, 0.9647], ["Mg", 0.6678, 0.4653, 0.8983], ["O", 0.7578, 0.6685, 0.9091], ["O", 0.3697, 0.4035, 0.8101], ["O", 0.4092, 0.8931, 0.9018], ["Mg", 0.1731, 0.0003, 0.9477], ["Mg", 0.1926, 0.5047, 0.942], ["O", 0.7001, 0.1496, 0.9132], ["N", 0.9144, 0.0681, 0.686], ["O", 0.6467, 0.5393, 0.7906], ["O", 0.8185, 0.3582, 0.753], ["Mg", 0.0887, 0.2455, 0.8033], ["Si", 0.7532, 0.7942, 0.8901], ["O", 0.1323, 0.7172, 0.9089], ["O", 0.3438, 0.6701, 0.9629], ["Mg", 0.5837, 0.2701, 0.8362], ["O", 0.6505, 0.8002, 0.6395], ["Mg", 0.1767, 0.6091, 0.8773], ["O", 0.9954, 0.9733, 0.6419], ["Mg", 0.8293, 0.495, 0.7231], ["Mg", 0.4915, 0.8445, 0.9402], ["O", 0.9573, 0.503, 0.6438], ["Mg", 0.438, 0.5795, 0.7289], ["Si", 0.7462, 0.269, 0.9403], ["O", 0.5208, 0.6284, 0.6841], ["O", 0.3243, 0.1384, 0.6423], ["Si", 0.8005, 0.3514, 0.6587], ["O", 0.185, 0.8489, 0.6424], ["O", 0.5739, 0.8939, 0.6839], ["O", 0.8962, 0.0908, 0.8252], ["O", 0.153, 0.8274, 0.9641], ["O", 0.4894, 0.106, 0.7354], ["N", 0.7167, 0.0084, 0.7324], ["O", 0.4509, 0.1671, 0.8704], ["Mg", 0.6433, 0.8859, 0.7705], ["O", 0.9944, 0.4969, 0.8603], ["O", 0.4418, 0.4019, 0.7538], ["Si", 0.9498, 0.9355, 0.6763], ["O", 0.6687, 0.0608, 0.7943], ["O", 0.5008, 0.4826, 0.9653], ["O", 0.6032, 0.9196, 0.8451], ["O", 0.0275, 0.5033, 0.9632], ["O", 0.2432, 0.8172, 0.8042], ["O", 0.998, 0.9934, 0.9632], ["Si", 0.6577, 0.6721, 0.6589], ["Si", 0.2605, 0.704, 0.7813], ["N", 0.4881, 0.2354, 0.7956], ["O", 0.3472, 0.6659, 0.8536], ["Si", 0.1321, 0.8314, 0.8278], ["O", 0.813, 0.6727, 0.6441], ["O", 0.2399, 0.4122, 0.7288], ["O", 0.6648, 0.333, 0.6391], ["O", 0.7888, 0.8187, 0.7907], ["O", 0.8224, 0.4156, 0.9193], ["O", 0.8865, 0.4371, 0.8077], ["Si", 0.962, 0.4401, 0.7762], ["Mg", 0.8899, 0.2186, 0.736], ["O", 0.1199, 0.2965, 0.6459], ["Si", 0.1488, 0.3272, 0.8789], ["Si", 0.4858, 0.3873, 0.7884], ["Mg", 0.8145, 0.808, 0.9454], ["O", 0.8408, 0.6618, 0.7468], ["O", 0.6112, 0.7028, 0.7493], ["Si", 0.2503, 0.8721, 0.8952], ["Si", 0.8936, 0.5302, 0.8382], ["Mg", 0.7192, 0.63, 0.8316], ["O", 0.7126, 0.1813, 0.849], ["Mg", 0.8494, 0.3239, 0.8797], ["N", 0.8364, 0.2156, 0.6469], ["O", 0.1825, 0.1903, 0.7702], ["O", 0.022, 0.6195, 0.7058], ["O", 0.0031, 0.3117, 0.7744], ["O", 0.6601, 0.3107, 0.9643]]}, "definitions": "The barrier for holes is the channel's valence edge less the insulator's, and that for electrons is the insulator's conduction edge less the channel's. By our own rule, the glass's valence edge passes over one filled level for every 20 anions, which in oxides usually puts it 0.2 to 0.7 eV under the highest, and with nitrogen can put it further. Its conduction edge passes over up to as many empty levels that are spread over fewer than ten atoms.", "run_times": ["r²SCAN and HSE06 on the channel's crystal (8 atoms): 8 s on 16 vCPUs (Intel Xeon).", "melt, quench and vibrations of the glass with PET-MAD, 6 runs (126 atoms): 2,773 to 2,915 s each on 4 vCPUs (AMD EPYC).", "r²SCAN relaxation of the glass in the DFT code, 6 runs (126 atoms): 111 to 414 s each on 16 vCPUs (AMD EPYC).", "levels of the glass in the DFT code, once with HSE06 and twice with dielectric-dependent PBE0, 6 runs (126 atoms): 285 to 457 s each on 16 vCPUs (AMD EPYC).", "melt and quench of the insulator on the channel with PET-MAD, 10 runs (296 atoms): 785 to 2,644 s each on 16 vCPUs (AMD EPYC, Intel Xeon).", "r²SCAN relaxation of the stack in the DFT code, 10 runs (392 atoms): 193 to 670 s each on 16 vCPUs (AMD EPYC, Intel Xeon)."]}